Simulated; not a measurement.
{"title": "HCl splitting its H–Cl bond, from starts over Ru and O, on Ru(0001), with a quarter layer of O in hcp hollows (2×2)", "sort": "an etchant's dissociation", "process": "chemical etching, by neutral molecules or atoms in a vacuum, with no ions, light or solvent", "equation": "the surface + HCl(g) → Cl (on 1 Ru) + H (on 1 O)", "notation": "A star marks an atom that is bound to the rest of the solid, a dot a dangling bond, and (g) one molecule or atom in the gas.", "surface": "Ru(0001), with a quarter layer of O in hcp hollows (2×2).", "molecules": ["HCl, hydrogen chloride"], "series": [{"series": "A molecule parts over two of the surface's atoms (the proton's relay: none; the surface: Ru(0001), with a quarter layer of O in hcp hollows (2×2); the atoms to which its halves are drawn: Ru and O)", "what_changes": "the etchant", "here": "HCl"}, {"series": "A molecule parts over two of the surface's atoms (the etchant: HCl; the proton's relay: none; the atoms to which its halves are drawn: a cation and O)", "what_changes": "the surface and its site", "here": "Ru(0001), with a quarter layer of O in hcp hollows (2×2); Ru and O"}], "method": {"slab": "The slab was cut from the bulk crystal, with 4 atomic layers. The lowest 2 are held at the bulk's places. For this record DFT relaxed all but the 32 held atoms of the slab's 68 (Ru₆₄O₄), in a periodic cell of 10.79 by 10.79 Å at 120° (1.01 nm²) that is 22.5 Å high.", "dft": "Plane-wave PAW DFT, with a cutoff of 540 eV (around which the plane waves fade out), a 3×3 mesh of k-points shifted from Γ by 0.5 and 0.5 of a step, Gaussian smearing of 0.2 eV and a dipole correction. Each gas is one molecule in a box, at the same cutoff. Structures were converged on r²SCAN+rVV10's own forces, to 0.03 eV/Å unless a doubt says otherwise, by our optimiser, in which a learned potential only chooses the next point. Each energy is then a single point with a search for lower electronic states, magnetic ones included. The values in rev-vdW-DF2 and RPBE are such single points on r²SCAN+rVV10's structures, and not those methods' own minima or saddles. RPBE has no dispersion term, so can put a state that dispersion binds, as it does a large adsorbed molecule, far too high.", "search": "Paths were searched with the potential PET-MAD (PET-MAD-S 1.6, learned from r²SCAN without spin), with D3(BJ) added. From 4 choices of reacting atoms it relaxed 101 poses with the bonds half made, tried to climb from 7 of them to saddles, and drove the bonds from 10 other starts, and found 12 paths, repeats included. The choices were of these sorts: over two bonded atoms; over two atoms that aren't bonded. 6 of the lowest paths were then tried in DFT. The record gives one that runs downhill from the gas if there is one, and otherwise the lowest, preferring those without side reactions. A lower path, or another reaction altogether, may exist. Any barrier between the gas and the path's start wasn't searched for in DFT. Beside those counts, a second search from 27 new starts, with another learned potential, offered DFT one further path.", "zero_point_terms": "They are harmonic, from the vibrations of 7 atoms at and around the reacting bonds, with all the others held.", "warnings": "The optimiser's points go through the program's interface for dynamics, which can warn of a trajectory's energy whenever the search jumps to an unrelated structure. A real change of electronic state at a given structure shows against its single point, and is then listed as a doubt."}, "known_errors": ["This sort of step hasn't been checked against measurements. Where 17 saddles from the same search were set against experiments, mostly for small molecules on silicon and metals, r²SCAN+rVV10's energy from the gas was off by 0.38 eV on average (70% of their mean size), and too low in 16. In a related check of 14 measured bonds of H, O, Cl and I atoms to metals, r²SCAN+rVV10 overbound by a mean 12% (28% in the four with a halogen), where RPBE erred by 5%.", "In a random 44 steps with a whole barrier, a harder search from another seed moved that by a mean 0.04 eV (3%), and lowered no highest saddle by over 0.05 eV, but in two it found only a barrier 0.3 or 0.5 eV (5 or 48%) higher. Of eight with a partial or stray path, it lowered one by 1.05 eV (75% of those barriers' mean). Of 11 with no barrier, it gave a saddle in one. ", "Energies are electronic ones, extrapolated to no smearing, with no zero-point, thermal or entropy terms and no spin–orbit coupling. They hold for this slab and coverage, and the slab's size wasn't varied for this case."], "reacting_bonds": {"mechanism_searched": "The molecule's Cl is drawn towards Ru, but may end elsewhere. Its H is drawn towards O, but may end elsewhere.", "site_and_mechanism": "over two atoms that aren't bonded", "bonds_to_break": ["Cl69–H70"], "pairs_that_the_search_drew_together": ["Ru54–Cl69", "O68–H70"]}, "outcome": "No barrier was found along this path. DFT followed it downhill to the reacted state. It starts 0.74 eV below the reactants apart, with the gas's nearest atom 1.9 Å from one of the surface's. That took a rough scan of the bonds' lengths out of a shallow minimum, which rose by no more than 0.01 eV. The lowest product found is Cl (on 2 Ru) + H (on 1 O).", "values": [{"quantity": "barrier from the path's start to its end", "definition": "No saddle was found, in r²SCAN+rVV10. The other methods didn't test that.", "eV": {"r²SCAN+rVV10": 0.0}}, {"quantity": "adsorption energy", "definition": "The energy of the path's start less that of the reactants apart. It's negative where the gas binds, before it reacts. Only places near the reacting sites were searched.", "eV": {"r²SCAN+rVV10": -0.74, "rev-vdW-DF2": -0.61, "RPBE": -0.02}, "agreement": "The slab's 2 methods with dispersion agree on the sign, and span 0.13 eV, or 18% of r²SCAN+rVV10's value.", "zero_point_term_to_add_eV": {"r²SCAN+rVV10": 0.05}}, {"quantity": "reaction energy", "definition": "The energy of the path's end less that of the reactants apart. It's negative where the step releases energy. The product is the minimum in which this path ends, and may not be the lowest.", "eV": {"r²SCAN+rVV10": -1.25, "rev-vdW-DF2": -1.02, "RPBE": -0.38}, "agreement": "The slab's 2 methods with dispersion agree on the sign, and span 0.23 eV, or 18% of r²SCAN+rVV10's value. RPBE, without dispersion, has the same sign as r²SCAN+rVV10.", "zero_point_term_to_add_eV": {"r²SCAN+rVV10": 0.12}}, {"quantity": "reaction energy to the lowest product found", "definition": "The energy of the same bond's splitting, to the lowest product found, which was built from another halogen's product of this step, and relaxed by DFT. No path to that product was calculated. This case's series take this value. Its route or site: over two atoms that aren't bonded. In it O65 is bonded to H70, Ru61, Ru64 and Ru49; Cl69 is bonded to Ru54 and Ru50; H70 is bonded to O65. The lowest product also has Ru64–O65 formed, and Ru50–O65 parted, which its energy includes.", "eV": {"r²SCAN+rVV10": -1.53, "rev-vdW-DF2": -1.36, "RPBE": -0.71}, "agreement": "The slab's 2 methods with dispersion agree on the sign, and span 0.17 eV, or 11% of r²SCAN+rVV10's value. RPBE, without dispersion, has the same sign as r²SCAN+rVV10."}], "states": {"about": "All of these are r²SCAN+rVV10's, unless a key names another method. An atom's number is its place in the cell, and a bonded neighbour is any atom within about 1.3 times the sum of the covalent radii, which at a saddle can be a mere contact. Energies count from the surface before the step, with any arriving gas far away. Stiff vibrations are the harmonic ones above 1300 cm⁻¹, of the atoms around the reacting bonds alone. Where a molecule has no bound empty level, its LUMO is a state of its box. A d band's centre is taken from 10 eV below the Fermi level to 5 eV above. The dipole is the whole cell's, and is positive where its positive end is on top.", "in_order": [{"state": "the surface before the step", "is": "a minimum", "bonded_neighbours_Å": {"Ru54": "9 Ru at 2.55 to 2.70", "O68": "Ru60 2.00, Ru55 2.00, Ru59 2.00"}, "bader_charges_e": {"Ru54": -0.01, "O68": -0.93}, "work_function_eV": 5.29, "d_band_centres_from_the_fermi_level_eV": {"Ru54": -1.7}, "dipole_e_Å": -0.09}, {"state": "the arriving gas", "is": "a molecule of HCl", "lengths_Å": {"Cl69–H70": 1.28}, "stiff_vibrations_per_cm": [2974], "bonded_neighbours_Å": {"Cl69": "H70 1.28", "H70": "Cl69 1.28"}, "bader_charges_e": {"Cl69": -0.29, "H70": 0.29}, "homo_lumo_gap_eV": {"r²SCAN+rVV10": 7.77}}, {"state": "the path's start", "is": "a minimum", "energy_eV": -0.74, "lengths_Å": {"Cl69–H70": 1.31, "Ru54–Cl69": 2.56, "O68–H70": 1.93}, "stiff_vibrations_per_cm": [2510], "bonded_neighbours_Å": {"Ru54": "Cl69 2.56, 9 Ru at 2.57 to 2.72", "O68": "Ru55 2.02, Ru59 2.02, Ru60 2.04", "Cl69": "H70 1.31, Ru54 2.56", "H70": "Cl69 1.31"}, "bader_charges_e": {"Ru54": 0.07, "O68": -0.98, "Cl69": -0.31, "H70": 0.38, "sum over the atoms from the gas": 0.07}, "work_function_eV": 4.95, "dipole_e_Å": 0.1}, {"state": "the path's end", "is": "a minimum", "energy_eV": -1.25, "lengths_Å": {"Cl69–H70": 2.79, "Ru54–Cl69": 2.33, "O68–H70": 0.97}, "stiff_vibrations_per_cm": [3714], "bonded_neighbours_Å": {"Ru54": "Cl69 2.33, 9 Ru at 2.57 to 2.73", "O68": "H70 0.97, Ru55 2.13, Ru59 2.13, Ru60 2.14", "Cl69": "Ru54 2.33", "H70": "O68 0.97"}, "bader_charges_e": {"Ru54": 0.17, "O68": -1.16, "Cl69": -0.53, "H70": 0.63, "sum over the atoms from the gas": 0.11}, "work_function_eV": 5.16, "dipole_e_Å": -0.02}]}, "structures": {"about": "Positions in Å of the reacting groups and the atoms that hold them, with the vacuum along +z. The minima and saddles are r²SCAN+rVV10's. The slab is periodic in its plane, so two bonded atoms may be printed a cell apart.", "the path's start": "Ru54 2.69 3.13 12.31; Ru55 1.26 5.42 12.35; Ru59 4.13 5.42 12.35; Ru60 2.69 7.87 12.38; O68 2.69 6.18 13.55; Cl69 2.70 3.38 14.86; H70 2.69 4.69 14.77", "the path's end": "Ru54 2.69 3.14 12.30; Ru55 1.26 5.42 12.35; Ru59 4.13 5.42 12.35; Ru60 2.69 7.88 12.37; O68 2.69 6.21 13.71; Cl69 2.70 3.19 14.63; H70 2.69 5.99 14.65"}, "run_times": ["search for the step's paths with the learned potential PET-MAD and D3(BJ) (70 atoms): 881 s on 16 vCPUs (AMD EPYC).", "starts for a second search with the learned potential PET-MAD and D3(BJ) (70 atoms): 146 s on 8 vCPUs (AMD EPYC).", "searches for saddles and their ends with a learned potential, and not DFT (70 atoms): 14 s on one shared H100.", "single points on a second search's paths with the learned potential PET-MAD and D3(BJ) (70 atoms): 26 s on 4 vCPUs (AMD EPYC).", "r²SCAN+rVV10 relaxation, with the learned potential PET-MAD choosing the steps, 4 runs (68 to 70 atoms): 103 to 370 s each on 16 vCPUs (AMD EPYC, Intel Xeon).", "r²SCAN+rVV10 single point, with a search for lower electronic states, 6 runs (68 to 70 atoms): 608 to 1,187 s each on 16 vCPUs (AMD EPYC, Intel Xeon, Intel Xeon 6975P-C).", "r²SCAN+rVV10 relaxation of a molecule in the DFT code, with the learned potential PET-MAD choosing the steps (2 atoms): 11 s on 8 vCPUs (AMD EPYC).", "r²SCAN+rVV10 single point of a molecule in the DFT code, with a search for lower electronic states (2 atoms): 15 s on 8 vCPUs (AMD EPYC).", "r²SCAN+rVV10 search for saddles and their ends in the DFT code, with the learned potential PET-MAD choosing the steps (70 atoms): 3,474 s on 16 vCPUs (Intel Xeon).", "rev-vdW-DF2 single point, with a search for lower electronic states, 2 runs (68 to 70 atoms): 217 to 512 s each on 16 vCPUs (AMD EPYC, AMD EPYC 9755).", "RPBE single point, with a search for lower electronic states, 2 runs (68 to 70 atoms): 225 to 635 s each on 16 vCPUs (AMD EPYC, AMD EPYC 9755).", "rev-vdW-DF2 single point of a molecule in the DFT code, with a search for lower electronic states (2 atoms): 12 s on 8 vCPUs (AMD EPYC).", "RPBE single point of a molecule in the DFT code, with a search for lower electronic states (2 atoms): 6 s on 8 vCPUs (AMD EPYC).", "rev-vdW-DF2 single points on 2 structures in the DFT code, with a search for lower electronic states (70 atoms): 447 s on 16 vCPUs (AMD EPYC).", "RPBE single points on 2 structures in the DFT code, with a search for lower electronic states (70 atoms): 655 s on 16 vCPUs (Intel Xeon).", "r²SCAN+rVV10 force constants by finite differences in the DFT code, 3 runs (68 to 70 atoms): 696 to 1,397 s each on 16 vCPUs (AMD EPYC).", "r²SCAN+rVV10 force constants by finite differences in the DFT code (2 atoms): 27 s on 8 vCPUs (AMD EPYC)."]}